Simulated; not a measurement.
{"formula": "BaAuCrTe3", "space_group": "P2_1/m", "property": "Bader charges", "method": {"name": "r²SCAN+rVV10, with Bader's analysis of the density", "program": "our DFT code", "known_error": "In our tests on over 100 crystals, our DFT code's and VASP's mean charges of an element differed by 0.01 e in the median, and by about 0.3 e at most, in perchlorates, where our DFT code's match a calculation with all the electrons."}, "notes": ["Sites are numbered by element in the order of the structure's list, and are given only where an element's atoms differ by 0.05 e or more.", "A Bader charge is not an oxidation state: in a salt it's usually smaller, and in an alloy it also counts how the atoms share the space.", "Our own script averages the atoms' charges, and gives any maximum of the density on a bond between two like atoms of a non-metal or metalloid to those atoms.", "The values leave out spin–orbit coupling.", "The remaining notes are on the crystal's structure and ground state.", "r²SCAN+rVV10 can choose the wrong magnetic order, or give one to a crystal that really has none."], "caution": "The crystal's structure or ground state is in some doubt; see the notes after the results.", "structure": {"cell": {"a": 8.32, "b": 4.314, "c": 9.937, "beta": 104.52}, "sites": [["Ba", "2e", 0.2059, 0.25, 0.2767], ["Au", "2e", 0.0689, 0.25, 0.5876], ["Cr", "2e", 0.6671, 0.25, 0.147], ["Te", "2e", 0.1197, 0.25, 0.8751], ["Te", "2e", 0.5507, 0.25, 0.8644], ["Te", "2e", 0.7158, 0.25, 0.4375]], "relaxed_in": "r²SCAN+rVV10", "starting_structure": "a calculated one from the Open Quantum Materials Database"}, "values": {"mean_charges_e": {"Ba": 1.37, "Au": -0.31, "Cr": 1.05, "Te": -0.71}, "charges_of_unlike_sites_e": {"Te1": -0.76, "Te2": -0.83, "Te3": -0.52}, "mean_basin_volumes_Å3": {"Ba": 27.4, "Au": 22.5, "Cr": 12.8, "Te": 36.6}}, "ground_state": {"method": "r²SCAN+rVV10", "program": "our DFT code", "energy_above_hull_meV_per_atom": 58, "magnetic_order": "antiferromagnetic", "kind_of_order_is_decided_in_this_method": false}, "notes_on_the_results": {"notes": ["The remaining notes are on the crystal's structure and ground state.", "The magnetic order is undecided, since the lowest states are too close to rank with confidence.", "Calculated moments can open a gap as narrow as this crystal's in one that is really a metal, as r²SCAN's do in TaSe₂, though a real gap may also be wider."]}, "run_times": {"this_property": ["Our DFT code, r²SCAN+rVV10 single point with Bader charges (24 atoms, 144 k-points, spin-polarised): 1.8 min on 16 vCPUs (AMD EPYC)."]}}